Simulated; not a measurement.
{"material": "amorphous Ge₄₄Sb₂₀As₆Te₃₀", "nominal_atomic_percent": {"As": 6.0, "Ge": 44.0, "Sb": 20.0, "Te": 30.0}, "how_its_cells_were_made": "A learned potential (a NEP) cooled 6 melts of about 100 atoms (starting temperature 1200 K) at 0.7 K/ps, under 0.3 GPa, and another, PET-MAD, annealed them. VASP, in r²SCAN+rVV10 without spin, then relaxed each glass's atoms and volume at 0 K. The melts were cooled under a load, which was chosen to bring six trial glasses near their measured densities. So fast a quench leaves more disorder than a real glass has, and the composition may really crystallise or unmix.", "cell": "Number 4 of 6. One cell's values scatter about the glass's.", "atoms_in_the_cell": {"As": 6, "Ge": 44, "Sb": 20, "Te": 30}, "structure": {"method": "A learned potential's quench, last relaxed in r²SCAN+rVV10 by our DFT code.", "cubic_cell_side_angstrom": 14.317, "positions_angstrom": {"As": [[5.29, 3.23, 1.91], [11.16, 10.07, 0.53], [12.69, 1.3, 8.31], [3.44, 6.68, 3.52], [13.86, 4.65, 6.95], [2.09, 6.51, 0.54]], "Ge": [[8.23, 12.24, 0.11], [7.17, 13.31, 7.18], [13.16, 8.69, 0.17], [11.98, 3.13, 6.73], [7.83, 4.34, 13.23], [10.3, 10.98, 8.94], [8.28, 7.83, 5.02], [5.95, 12.16, 3.51], [2.69, 7.28, 7.49], [8.13, 11.71, 2.54], [5.28, 5.74, 2.14], [6.12, 8.55, 6.06], [13.52, 9.18, 8.44], [1.35, 3.04, 6.38], [3.52, 9.4, 8.39], [12.95, 11.66, 8.35], [4.62, 0.11, 0.11], [13.25, 6.55, 5.54], [0.35, 7.67, 1.85], [9.9, 3.99, 3.31], [0.52, 8.08, 6.64], [5.0, 10.25, 4.71], [9.46, 13.56, 3.7], [12.37, 11.44, 2.13], [6.01, 7.24, 0.25], [1.85, 1.85, 10.98], [6.17, 14.03, 5.06], [3.28, 3.53, 7.88], [7.64, 3.68, 9.58], [1.41, 9.6, 2.98], [8.07, 7.24, 11.36], [3.79, 9.05, 2.93], [1.11, 10.02, 5.35], [2.37, 13.82, 7.77], [11.11, 5.23, 14.18], [10.75, 6.97, 6.13], [2.59, 10.32, 10.51], [13.64, 11.54, 5.9], [4.43, 6.69, 5.8], [4.28, 3.16, 4.18], [0.4, 0.82, 6.93], [7.0, 13.47, 11.11], [3.57, 2.37, 0.3], [13.99, 2.65, 10.04]], "Sb": [[2.97, 8.48, 13.21], [8.98, 0.88, 7.73], [13.29, 3.51, 0.09], [3.16, 3.77, 12.33], [1.02, 14.21, 12.64], [9.52, 9.83, 11.35], [0.71, 5.24, 12.93], [4.96, 9.66, 0.62], [3.2, 11.23, 6.43], [10.67, 13.34, 6.11], [2.54, 5.56, 9.49], [0.69, 11.87, 1.75], [13.67, 5.53, 3.11], [13.98, 5.3, 9.54], [11.78, 11.38, 12.6], [3.81, 1.27, 9.27], [5.45, 4.3, 6.44], [10.35, 13.66, 13.59], [6.19, 9.14, 8.69], [7.12, 10.99, 12.36]], "Te": [[11.47, 14.01, 1.94], [1.68, 3.32, 3.82], [1.27, 1.17, 0.86], [9.52, 3.03, 0.72], [14.2, 13.79, 4.7], [5.67, 12.25, 9.01], [3.71, 13.14, 12.38], [9.8, 4.58, 6.93], [8.71, 11.22, 6.62], [1.02, 12.38, 9.64], [5.34, 6.73, 12.08], [11.08, 6.39, 2.36], [11.16, 7.96, 8.62], [9.56, 4.86, 11.18], [8.61, 7.18, 14.09], [12.16, 7.33, 12.56], [12.11, 2.38, 4.26], [12.44, 2.06, 12.11], [7.97, 1.41, 4.12], [11.71, 10.43, 4.45], [6.41, 2.59, 11.7], [3.8, 0.72, 5.11], [6.39, 6.04, 8.8], [0.52, 8.59, 10.64], [7.17, 0.32, 0.18], [3.88, 12.81, 2.05], [0.63, 10.51, 13.53], [9.61, 13.63, 10.06], [8.51, 9.14, 2.73], [7.44, 5.58, 3.73]]}}, "density": {"method": "The volume that VASP's r²SCAN+rVV10 gave after the learned potential's quench.", "known_error": "It was about 4% under the measured density in 32 chalcogenide glasses and films.", "g_per_cm3": 5.61}, "thermal_conductivity": {"method": "Calculated by the harmonic theory of Allen and Feldman, in r²SCAN+rVV10 without spin, by our plane-wave PAW DFT code. That relaxed the cell's atoms again at its volume, to 0.003 eV/Å, and found its force constants by perturbation theory, at 300 eV and Γ. They were interpolated to 4×4×4 wavevectors. The long-ranged forces of the Born charges are left out in this cell, where the filled and empty levels at that k-point, which may be a defect's, lie within 0.5 eV, and the levels there are smeared by 0.05 eV. A mode's diffusivity sums its couplings to the others by the heat flux, and we gave that sum's delta function a Gaussian's standard deviation of 0.38 meV, which is four spacings of the lower half of the modes. The modes have Bose–Einstein statistics, and the structure is frozen at every temperature. Anharmonicity, the long free paths of sound waves, any electrons' heat and a film's interfaces are left out.", "known_error": "It usually reads low, and it failed its check on changes. For about 35 chalcogenide glasses and films at room temperature, it gave a median of about 0.75 of the measured value, and 0.6 to 1.15 for eight in ten. Most bulk selenides read about 0.7, as did Ge₂Sb₂Te₅, the best-measured film, while one laboratory's films and two Te-rich glasses mostly read high. It followed the changes among bulk Ge–Ga–Se glasses, but among like tellurides it did worse than assuming none. Other temperatures are unchecked, and many such glasses soften or crystallise below 600 K.", "at_300_k_w_per_m_k": 0.165, "along_x_y_and_z_at_300_k_w_per_m_k": [0.175, 0.149, 0.169], "by_temperature_w_per_m_k": {"100 K": 0.151, "150 K": 0.159, "200 K": 0.162, "250 K": 0.164, "300 K": 0.165, "400 K": 0.165, "500 K": 0.166, "600 K": 0.166}}, "run_times": ["r²SCAN+rVV10 relaxation, perturbation theory and Allen–Feldman sums in our DFT code (100 atoms): 960 s on 16 vCPUs (AMD EPYC)."]}